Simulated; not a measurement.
{"formula": "InBr", "space_group": "Cmcm", "property": "relaxed structure and ground state", "method": {"name": "BEEF-vdW", "program": "VASP 6.6.1", "in_general": "The crystal is relaxed with density functional theory in VASP, a plane-wave PAW code, using BEEF-vdW, a nonlocal van der Waals functional that was trained on molecules, solids and surfaces, with spin. DFT starts from a learned potential's guess (PET-MAD or PET-OMat) where that lies near the starting structure, and from the starting structure too where the guess goes far. A few collinear magnetic orders are tried wherever a moment survives, and the relaxation keeps the starting symmetry unless such an order lowers it. All this is at 0 K, for perfectly ordered crystals, without zero-point energy, spin–orbit coupling or a Hubbard U. VASP gives the energies, forces and stresses, and our own optimiser moves the atoms and the cell, with the stress corrected for the finite cutoff."}, "values": {"volume_Å3_per_atom": 37.13, "density_g_per_cm3": 4.35, "formation_energy_eV_per_atom": -0.778, "band_gap_eV": 1.81, "least_direct_gap_eV": 1.87, "magnetic_order": "none"}, "structure": {"cell": {"a": 4.686, "b": 13.181, "c": 4.808}, "sites": [["In", "4c", 0, 0.1175, 0.25], ["Br", "4c", 0, 0.3509, 0.25]], "relaxed_in": "BEEF-vdW", "starting_structure": "a measured one from the Crystallography Open Database", "before_relaxation": {"space_group": "Cmcm", "cell": {"a": 4.46, "b": 12.39, "c": 4.73}, "sites": [["In", "4c", 0, 0.114, 0.25], ["Br", "4c", 0, 0.34, 0.25]]}}, "measured": ["Measured at an unlisted temperature: a = 4.460 Å, b = 12.390 Å and c = 4.730 Å (Wyckoff, Crystal Structures, volume 1, 1963; COD 9008982). The relaxed volume is 13.6% larger. In the measured cell, the relaxed fractional coordinates put every atom within 0.14 Å of its measured place."], "notes_on_the_results": {"notes": ["Relaxed InBr: space group Cmcm, 4 atoms in the primitive cell, 37.13 Å³ per atom, 4.35 g/cm³", "Neighbours: In has 5 Br (1 at 3.08 and 4 at 3.38 Å). Br has 5 In (1 at 3.08 and 4 at 3.38 Å). The shortest In–In distance is 3.92 Å.", "The strongest bonds, judged by their lengths, form layers, and the shortest contact between those is In–In at 3.92 Å.", "Formation energy: −0.778 eV per atom, from tetragonal In (space group I4/mmm) and solid Br₂ (space group Cmce).", "Magnetism: no moments survive from a start with parallel spins.", "Band gap (BEEF-vdW): 1.81 eV, indirect, from a point near k = (0.53, 0, 0) to a point near k = (0, 1, 0.38). The least direct gap is 1.87 eV, at a point near k = (0, 1, 0.38). Here k is in the reciprocal axes of the conventional cell."]}, "run_times": {"this_calculation": ["VASP, BEEF-vdW single point (4 atoms, 36 k-points, spin-polarised, light settings): 24 s on 16 vCPUs (AMD EPYC).", "The learned potential PET-OMat, finite-difference Hessian to precondition DFT's relaxation, 2 runs (4 atoms): 8 to 10 s each on 4 vCPUs (Intel Xeon).", "VASP, BEEF-vdW relaxation, 2 runs (4 atoms): 2.4 min (36 k-points, 6 steps) and 2.7 min (144 k-points, 4 steps) on 16 vCPUs (AMD EPYC).", "VASP, BEEF-vdW single point with band energies (4 atoms, 75 k-points, bands at 129 k-points): 1.7 min on 16 vCPUs (AMD EPYC).", "Together these used 1.9 vCPU-hours."]}}